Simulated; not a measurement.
{"molecule": "AuMe", "what": "The cross section and rate for the ionisation of methylgold by electrons, with its polarisability, in the gas", "formula": "CH3Au", "ligands": {"Me": "methyl"}, "about": "Each species is calculated as one molecule in vacuum, in its lowest form found. Molecules are chosen to fill series, and some have never been made.", "series": ["The ions of MMe, in the gas", "The ions of AuX, in the gas", "The ions of AuMeₙ, in the gas"], "method": {"structure": "The lowest form found of the neutral, a singlet, from starts that the learned potential OrbMol-v2 proposed. It was relaxed in ωB97X-D3(BJ), in PySCF.", "cross_section": "The binary-encounter-Bethe (BEB) model of Kim and Rudd (Phys. Rev. A 50, 3954), a formula with no fitted constant, on the binding and kinetic energies of Hartree–Fock orbitals from PySCF 2.15.1. Those are in def2-TZVP. The level with the largest share (99%) of the orbital that ωB97X-D3(BJ)'s ion lacks is moved to ωB97M-V's vertical ionisation energy, as is any that lies above that, and the others keep Hartree–Fock's energies, which are often too deep. The rates depend strongly on those levels, so they're rougher than the peak. It's the total over all the ions that a collision gives, but leaves out excitation followed by autoionisation. Orbitals of like energies are listed together. Atoms beyond Ne have that basis uncontracted, and SBKJC core potentials, after Huo and Kim (Chem. Phys. Lett. 319, 576). Ionisation from those cores is left out.", "on_G₀W₀'s_levels": "The same sum, on ωB97X-D3(BJ)'s orbitals in that basis, with their binding energies from PySCF's G₀W₀ (density-fitted, by analytic continuation), and with no level moved. Each estimates a band of the photoelectron spectrum, without spin–orbit coupling, though beyond about 20 eV a real band often breaks up into satellites. Levels that DFT puts deeper than 40 eV only keep DFT's energies, and are marked so. A level's make-up is Löwdin's, in the free atoms' orbitals.", "dipole_and_polarisability": "ωB97M-V without its VV10 term, in PySCF, with all electrons in x2c-TZVPPall and diffuse functions. The polarisability is the electronic part alone, from the dipole in small static fields."}, "checks_against_measurements": ["On 1 measured peak cross section of a transition metal's compound, BEB on Hartree–Fock's levels is off by 0.30 Å² (2.0%), but that is too few to judge. BEB on G₀W₀'s levels is off by 9.7%.", "The rates, and the cross sections away from the peak, aren't checked.", "On 23 measured first photoelectron bands of transition metals' compounds (mostly closed shells), G₀W₀ is off by a mean of 0.25 eV (2.6%) and at most 0.7 eV, which passes the limit of 5% that was set beforehand. Their deeper levels aren't checked.", "On 16 measured polarisabilities (of hydrides, halides, three metallocenes and OsO4), ωB97M-V is off by a mean of 0.31 Å³ (3.6%), which passes the limit of 6% that was set beforehand, as do its trends. It had no case like this one, so this counts as unchecked."], "vertical_ionisation_energy_eV": {"ωB97M-V": 9.27, "PBE0-D3(BJ)": 9.4, "r²SCAN-D4": 9.54, "B2GP-PLYP-D3(BJ)": 9.54, "CCSD(T)": 9.56}, "Hartree–Fock_orbitals_[binding_eV,kinetic_eV,electrons]": [[8.9, 29.4, 2, "moved to the ionisation energy"], [12.3, 66.1, 8], [13.6, 55.2, 2], [15.3, 31.9, 4], [24.8, 34.1, 2], [75.0, 67.8, 6], [127.6, 52.3, 2], [305.3, 436.0, 2]], "BEB_cross_section_Å²": {"10 eV": 0.121, "12 eV": 0.464, "15 eV": 1.55, "20 eV": 3.69, "30 eV": 6.5, "50 eV": 8.72, "70 eV": 9.19, "100 eV": 9.0, "200 eV": 7.3, "500 eV": 4.39, "1000 eV": 2.69}, "its_peak": {"eV": 74, "Å²": 9.2}, "BEB_rate_coefficient_for_Maxwellian_electrons_m³_per_s": {"kT = 2 eV": {"value": 2.8e-16, "with_the_methods'_highest_and_lowest_ionisation_energies": [2.5e-16, 2.8e-16]}, "kT = 3 eV": {"value": 2.2e-15, "with_the_methods'_highest_and_lowest_ionisation_energies": [2e-15, 2.2e-15]}, "kT = 5 eV": {"value": 1.3e-14, "with_the_methods'_highest_and_lowest_ionisation_energies": [1.3e-14, 1.3e-14]}, "kT = 10 eV": {"value": 6.7e-14, "with_the_methods'_highest_and_lowest_ionisation_energies": [6.5e-14, 6.7e-14]}}, "on_G₀W₀'s_levels": {"G₀W₀_levels_[binding_eV,kinetic_eV,electrons,make-up]": [[9.2, 32.2, 2, "46% Au 6s, 27% C 2p"], [10.8, 66.2, 8, "94% Au 5d"], [12.6, 52.0, 2, "61% Au 5d, 32% C 2p"], [14.4, 30.0, 4, "53% C 2p, 31% H 1s"], [22.1, 35.2, 2, "53% C 2s, 39% H 1s"], [66.7, 68.6, 6, "100% Au 5p", "DFT's"], [115.4, 53.7, 2, "99% Au 5s", "DFT's"], [279.7, 435.6, 2, "99% C 1s", "DFT's"]], "BEB_cross_section_Å²": {"10 eV": 0.124, "12 eV": 0.771, "15 eV": 2.23, "20 eV": 4.68, "30 eV": 7.78, "50 eV": 10.1, "70 eV": 10.5, "100 eV": 10.2, "200 eV": 8.22, "500 eV": 4.9, "1000 eV": 2.99}, "its_peak": {"eV": 72, "Å²": 10.5}, "BEB_rate_coefficient_for_Maxwellian_electrons_m³_per_s": {"kT = 2 eV": 3.9e-16, "kT = 3 eV": 2.9e-15, "kT = 5 eV": 1.7e-14, "kT = 10 eV": 8.1e-14}, "agreement": "Its first level, at 9.22 eV, is 1% below ωB97M-V's vertical ionisation energy without its spin–orbit shift. Its peak is 14% above that on Hartree–Fock's levels, and its rate at kT = 3 eV is 36% above theirs."}, "in_ωB97M-V": {"dipole_moment_D": 0.8, "mean_polarisability_Å³": 7.5}, "atoms_in_ωB97X-D3(BJ)_Å": "Au 0.000 0.000 0.000; C -0.579 1.176 -1.533; H -1.555 1.596 -1.291; H -0.636 0.561 -2.431; H 0.161 1.967 -1.654", "run_times": ["ωB97X-D3(BJ) relaxations of a neutral species, with its vibrations, and its single points in four functionals and with spin–orbit coupling, and its ions at that structure, its Hartree–Fock orbitals and its dipole in small fields, in PySCF (5 atoms): 164 s on 4 vCPUs (AMD EPYC).", "ωB97X-D3(BJ) single points of a neutral and its cation, with the neutral's Hartree–Fock orbitals and G0W0 levels, in PySCF (5 atoms): 15 s on 4 vCPUs (Intel Xeon)."]}